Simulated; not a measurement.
{"formula": "Li3RhH4", "space_group": "Cmcm", "property": "spin–orbit splittings at the band edges", "method": {"name": "r²SCAN with spin–orbit coupling", "program": "dft", "known_error": "In our tests on 11 semiconductors with no atom heavier than tellurium, r²SCAN's split-off energies were typically 5% under the measured ones (in Carrier and Wei, arXiv:cond-mat/0403409), while its gaps are usually too narrow, and its spin splittings have had only one test against measurement (Sakano et al., arXiv:1205.3005)."}, "notes": ["The bands, and so the gap, were made self-consistent with spin–orbit coupling, with no atom moved.", "The crystal has an inversion, which with time reversal keeps every level twofold, so no band's spins are split.", "Coordinates of k are in the reciprocal axes of the conventional cell."], "structure": {"cell": {"a": 3.743, "b": 8.901, "c": 8.793}, "sites": [["Li", "4c", 0, 0.0099, 0.25], ["Li", "8f", 0, 0.3373, 0.0699], ["Rh", "4c", 0, 0.7015, 0.25], ["H", "8f", 0, 0.1691, 0.6132], ["H", "8f", 0, 0.4362, 0.6232]], "relaxed_in": "r²SCAN", "starting_structure": "a calculated one from the Materials Project"}, "values": {"r²SCAN_gap_without_the_coupling_eV": 0.54, "r²SCAN_gap_with_the_coupling_eV": 0.52, "valence_top_at": "near k = (0.5, 0, 0)", "conduction_bottom_at": "near k = (0.56, 0.02, 0)", "valence_spin_splitting_meV": 0, "valence_spin_splitting_coefficient_α_eV_Å": 0, "conduction_spin_splitting_meV": 0, "conduction_spin_splitting_coefficient_α_eV_Å": 0}, "ground_state": {"method": "r²SCAN", "program": "dft", "energy_above_hull_meV_per_atom": 0, "magnetic_order": "none"}, "notes_on_the_results": {"notes": ["Without the coupling, neither edge is a threefold level that lies clear of the other bands, so no split-off energy is given.", "The remaining notes are on the crystal's structure and ground state.", "At its size, the gap in r²SCAN is typically 20 to 40% too narrow, by our tests, and can be under half the real one."]}, "run_times": {"this_property": ["r²SCAN+SOC single point with band energies (16 atoms, 108 k-points, with a search for the band edges over many further k-points): 8 s on 16 vCPUs (AMD EPYC)."]}}